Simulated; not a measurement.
{"formula": "Y3BSe6", "space_group": "Cmc2_1", "property": "Bader charges", "method": {"name": "r²SCAN+rVV10, with Bader's analysis of the density", "program": "our DFT code", "known_error": "In our tests on over 100 crystals, our DFT code's and VASP's mean charges of an element differed by 0.01 e in the median, and by about 0.3 e at most, in perchlorates, where our DFT code's match a calculation with all the electrons."}, "notes": ["Sites are numbered by element in the order of the structure's list, and are given only where an element's atoms differ by 0.05 e or more.", "A Bader charge is not an oxidation state: in a salt it's usually smaller, and in an alloy it also counts how the atoms share the space.", "Our own script averages the atoms' charges, and gives any maximum of the density on a bond between two like atoms of a non-metal or metalloid to those atoms.", "The remaining notes are on the crystal's structure and ground state.", "The gap in r²SCAN+rVV10 is typically 20 to 30% too narrow, by our tests."], "structure": {"cell": {"a": 11.049, "b": 13.554, "c": 6.511}, "sites": [["Y", "4a", 0, 0.0985, 0], ["Y", "8b", 0.1815, 0.4001, 0.1093], ["B", "4a", 0, 0.3023, 0.6545], ["Se", "4a", 0, 0.2891, 0.3366], ["Se", "4a", 0, 0.4474, 0.773], ["Se", "8b", 0.1524, 0.2412, 0.7956], ["Se", "8b", 0.163, 0.0363, 0.3042]], "relaxed_in": "r²SCAN+rVV10", "starting_structure": "a calculated one from the Alexandria database"}, "values": {"mean_charges_e": {"Y": 1.96, "B": 0.84, "Se": -1.12}, "charges_of_unlike_sites_e": {"Se1": -1.05, "Se2": -1.07, "Se3": -1.03, "Se4": -1.26}, "mean_basin_volumes_Å3": {"Y": 15.4, "B": 7.2, "Se": 31.7}}, "ground_state": {"method": "r²SCAN+rVV10", "program": "our DFT code", "energy_above_hull_meV_per_atom": 71, "magnetic_order": "none"}, "run_times": {"this_property": ["Our DFT code, r²SCAN+rVV10 single point with Bader charges (20 atoms, 90 k-points): 24 s on 16 vCPUs (AMD EPYC)."]}}